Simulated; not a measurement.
{"formula": "Sr3CuTa2O9", "space_group": "C2/m", "property": "relaxed structure and formation energy", "method": {"name": "r²SCAN+U (U = 3 eV on Cu)", "program": "dft", "known_error": "On oxides, oxysalts and halides of mono- and divalent Cu in our tests, each left out of the fit of its elements' energies, it missed measured formation enthalpies by 0.02 eV per atom on average. Its competing phases and elements may have used any of our builds. Put on one zero, their energies agreed within 0.13 meV per atom in nine of ten, but about one magnetic run in fifty ended in another state."}, "notes": ["A learned potential took the relaxation's first steps, and DFT finished it. No distortion of lower symmetry was looked for, except any that an order of spins or orbitals brings, so the crystal may be unstable against one.", "The values with spin–orbit coupling rest on a further run, with no atom moved and the spins started along c. All the others leave it out.", "The hull is built from a list of measured and predicted phases of these elements, in the same method. Most of those were relaxed by a learned potential and then loosely by DFT, which in a few left the potential's cell as it was.", "The energies of the metals with a U, and of O₂, F₂ and Cl₂, each have a shift that is fitted to measured formation enthalpies.", "A label such as Sr1 counts that element's sites, in the structure's order.", "The formation energy is relative to fcc Sr (ferromagnetic in r²SCAN, unlike the real metal; the moments lower that metal by about 8 meV per Sr atom), Cu's fitted energy, bcc Ta and O₂'s fitted energy.", "Our list of phases has no other structure of this formula, so none was compared.", "Its gap is called direct or indirect in the zone of the magnetic cell, which is twice as large as the crystal's primitive cell and folds its bands.", "In our tests on ten oxides and oxychlorides of divalent Cu, the gap in r²SCAN with a U missed measured ones by 0.4 eV on average, and was from 1.0 too narrow to 0.4 too wide.", "r²SCAN+U can choose the wrong magnetic order, or give one to a crystal that really has none.", "With a U, an order of the d orbitals can distort a crystal far more than it really does."], "caution": "Some of these results are doubtful; see the notes after them.", "structure": {"cell": {"a": 10.011, "b": 5.556, "c": 6.99, "beta": 93.34}, "sites": [["Sr", "2a", 0, 0, 0], ["Sr", "4i", 0.3327, 0, 0.6654], ["Cu", "2c", 0, 0, 0.5], ["Ta", "4i", 0.3416, 0, 0.1782], ["O", "2b", 0, 0.5, 0], ["O", "4e", 0.25, 0.25, 0], ["O", "4i", 0.1965, 0, 0.341], ["O", "8j", 0.0652, 0.2476, 0.6825]], "relaxed_in": "r²SCAN+U (U = 3 eV on Cu)", "before_relaxation": {"source": "a calculated one from the Alexandria database", "space_group": "P-3m1", "cell": {"a": 5.709, "c": 7.037}, "sites": [["Sr", "1a", 0, 0, 0], ["Sr", "2d", "1/3", "2/3", 0.3417], ["Cu", "1b", 0, 0, 0.5], ["Ta", "2d", "1/3", "2/3", 0.823], ["O", "3e", 0.5, 0, 0], ["O", "6i", 0.1696, 0.8304, 0.6736]]}}, "values": {"formation_energy_eV_per_atom": -3.053, "energy_above_hull_meV_per_atom": 4, "band_gap_eV": 2.57, "gap_is_direct": true, "least_direct_gap_eV": 2.57, "density_g_per_cm3": 7.12, "volume_Å3_per_atom": 12.94, "magnetic_order": "antiferromagnetic", "kind_of_order_is_decided_in_this_method": true, "net_moment_μB_per_formula_unit": 0.0, "formation_energy_with_spin_orbit_eV_per_atom": -3.052, "band_gap_with_spin_orbit_eV": 2.56, "dimensions_of_bonding": 3, "is_polar": false, "nearest_neighbours_Å": {"Ta–O": 1.9, "Cu–O": 1.96, "Sr–O": 2.58}, "neighbours": {"Sr1": "12 O at 2.72 to 3.00 Å [SrO₁₂ cuboctahedron]", "Sr2": "12 O at 2.58 to 3.04 Å [SrO₁₂ cuboctahedron]", "Cu": "6 O (4 at 1.96 and 2 at 2.31 Å) [CuO₆ octahedron, uneven bonds]", "Ta": "6 O at 1.90 to 2.07 Å [TaO₆ octahedron, angles 85 to 94°]", "O1 and O2": "2 Ta at 2.05 to 2.07 Å (180° apart) and 4 Sr at 2.78 to 2.88 Å", "O3": "1 Ta at 1.90 Å, 1 Cu at 2.31 Å and 4 Sr (1 at 2.58, 2 at 2.79 and 1 at 3.00 Å)", "O4": "1 Ta at 1.92 Å, 1 Cu at 1.96 Å (Ta–O–Cu 168°) and 4 Sr at 2.71 to 3.04 Å"}, "shortest_distances_of_other_pairs_Å": {"Sr–Ta": 3.38, "Sr–Cu": 3.46, "Cu–Ta": 3.86, "Sr–Sr": 3.92}, "lowest_mixture_of_other_formulas": [{"formula": "Sr5Ta4O15", "space_group": "P-3c1", "share_of_atoms": 0.8, "formation_energy_eV_per_atom": -3.421, "structure_is_from": "the Materials Project"}, {"formula": "SrCuO2", "space_group": "Cmcm", "share_of_atoms": 0.133, "formation_energy_eV_per_atom": -1.993, "structure_is_from": "the Materials Project"}, {"formula": "CuO", "space_group": "C2/c", "share_of_atoms": 0.067, "formation_energy_eV_per_atom": -0.813, "structure_is_from": "the Materials Project"}], "energy_above_that_mixture_meV_per_atom": 4}, "notes_on_the_results": {"notes": ["The crystal's relaxation began in space group P-3m1 with 15 atoms in the primitive cell, and didn't keep that symmetry.", "Through its 12 O, Sr1 shares faces with 6 Sr, 2 Cu and 6 Ta, and corners with 12 Sr. Through its 12 O, Sr2 shares faces with 6 Sr, 3 Cu and 5 Ta, and corners with 12 Sr. Through its 6 O, Cu shares faces with 8 Sr, and corners with 6 Ta. Through its 6 O, Ta shares faces with 8 Sr, and corners with 3 Cu and 3 Ta (Ta–O–Ta 180°).", "Occupations of the d shells' natural orbitals, out of 1 for each spin, with U = 3 eV on Cu: Cu, majority 1.00 × 2, 0.99 × 3 and minority 1.00 × 2, 0.99 × 2, 0.29.", "The electrons with a U may settle in several states, and this is the lowest that a search found in this cell. The orbitals with a U have less symmetry than the starting structure, and the atoms were free to follow."]}, "run_times": {"relaxation_and_ground_state": ["The learned potential PET-MAD, first guess at the structure, which DFT may not use (15 atoms): 13 s on 4 vCPUs (AMD EPYC).", "r²SCAN+U single point, 2 runs (15 atoms, 4×4×4 k-mesh, spin-polarised): 21 to 26 s each on 4 vCPUs (AMD EPYC).", "r²SCAN+U search for the lowest filling of the orbitals, 3 runs (spin-polarised, light settings): from 17 s to 51 s (both of those: 15 atoms, 18 k-points) on 4 vCPUs (AMD EPYC), summing to 85 s.", "r²SCAN+U single point, 13 runs: from 12 s (15 atoms, 48 k-points, light settings) to 26 s (15 atoms, 4×4×4 k-mesh, spin-polarised) on 4 vCPUs (AMD EPYC), summing to 4.5 min.", "r²SCAN+U single point, 8 runs (spin-polarised): from 12 s (30 atoms, 24 k-points, light settings) to 29 s (30 atoms, 120 k-points) on 16 vCPUs (AMD EPYC), summing to 2.1 min.", "r²SCAN+U relaxation, 2 runs (15 atoms, spin-polarised): 11 s (48 k-points, 6 steps) and 19 s (4×4×4 k-mesh, 7 steps) on 16 vCPUs (AMD EPYC).", "r²SCAN+U single point with band energies, 4 runs (30 atoms, spin-polarised): from 16 s (16 k-points, bands at 10 k-points) to 61 s (120 k-points, bands at 42 k-points) on 16 vCPUs (AMD EPYC), summing to 2.3 min.", "r²SCAN+U+SOC single point with band energies (30 atoms, 16 k-points, bands at 10 k-points): 2.8 min on 16 vCPUs (AMD EPYC).", "Together these used 2.5 vCPU-hours."]}}